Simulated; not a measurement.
{"subject": "Segregation of Zn in place of Al to the Σ3 (111)[1-10] symmetric tilt boundary of RhAl (CsCl type)", "series": ["Guests in place of Al at the Σ3 (111)[1-10] symmetric tilt boundary of RhAl (CsCl type), in which the guest changes", "Zn in place of Al at the grain boundaries of RhAl (CsCl type), in which the boundary changes"], "method": "Plane-wave PAW r²SCAN, at a cutoff of 450 eV, with no spin–orbit coupling, zero-point energy or entropy. The periodic cell has 112 sites and one guest for every 0.61 nm² of the boundary, 8.4 Å from its images. Its size is fixed, and its second boundary, whose atoms are held, is 12.4 Å away. The learned potential PET-MAD proposed forms at the boundary from 24 starts. r²SCAN relaxed 2 of those forms, mostly the likeliest to be lowest. The perfect crystal, in a cell of 128 sites, was searched likewise. Throughout, the perfect crystal included, the guest replaces one Al atom. It may prefer another sort of site, which isn't compared here. A guest beside a vacancy wasn't tried, and a large one may lie lower there. Relaxations ran to 0.015 eV/Å, looser than the program's default, on 6 k-points with a Gaussian smearing of 0.25 eV. Each energy is a single point on 39 k-points, at a smearing of 0.15 eV, with a search for lower electronic states, extrapolated to no smearing. In those the program solves a few k-points and interpolates to the rest, which isn't its default, and the search's trials take a coarser mesh. The other cells' meshes are about as dense. The other methods are such single points on r²SCAN's lowest structures, scaled to their own volume of RhAl: PBEsol (360 eV, lengths × 0.9977) and RPBE (360 eV, lengths × 1.0142). Neighbours are an element's atoms up to 1.25 times as far as its nearest. A Bader charge is left out where the program warned that the basins are ill-defined. A segregation energy is a form's energy less that of the guest's lowest form in the perfect crystal, so a negative one means that the boundary binds it. Whether the guest would dissolve or precipitate isn't tested.", "known_errors": "In our tests on 6 cases in conducting compounds, twice the area moved the lowest segregation energy by 0.03 eV on average (3% of the mean size, and at most 0.05 eV), and the change in the work of separation by 0.02 eV on average (2% of the mean size, and at most 0.03 eV). Harder searches on other potentials found a form over 0.05 eV lower, in the bulk or at the boundary, in 1 of 20 random cases, and on the faces in 1 of 20. The wider cells were of NiAl, RuAl and TiN, the searches were in those, ZrN and TaN, and neither had a silicide or an antisite.", "lab_check": "Too few measurements could be compared to pass or fail our segregation energies in conducting compounds. Against the only one, a loosely measured free energy in NiAl, r²SCAN bound the guest too strongly, by 438% of the measured size.", "clean_boundary": {"method": "r²SCAN", "crystal": "CsCl type", "sigma": 3, "disorientation_deg": 60.0, "energy_J_m2": 1.667, "excess_volume_A": 0.4, "work_of_separation_J_m2": 3.26, "roomiest_hole_radius_A": 2.08, "roomiest_hole_radius_in_the_bulk_A": 1.67, "repeat_in_coincidence_cells": 1, "found_by": "A search of 989 trials on interatomic potentials, ranked by the learned PET-MAD, varied the grains' slide, the boundary's number of atoms and its repeat, at the crystal's composition. r²SCAN relaxed the lowest candidates, and this is the lowest of those that ended soundly, or the simplest that ties with it."}, "in_the_perfect_crystal": [{"form": "in place of Al", "r²SCAN": {"site_without_the_guest": {"neighbours": "8 Rh at a mean 2.58 Å and 6 Al at a mean 2.98 Å", "Voronoi_volume_A3": 13.2}, "guest_to_neighbours_A": {"Rh": [2.6, 2.6, 2.6, 2.6, 2.6, 2.6, 2.6, 2.6], "Al": [2.96, 2.96, 2.96, 2.96, 2.96, 2.96]}, "guest_Voronoi_volume_A3": 13.4, "largest_move_of_the_host_A": 0.02, "guest_Bader_charge_e": 0.45}}], "at_the_boundary": [{"form": "in place of Al, 1.2 Å from the plane (the roomiest site)", "such_places_per_nm2": 13.02, "r²SCAN": {"site_without_the_guest": {"neighbours": "4 Al at a mean 2.75 Å and 7 Rh at a mean 2.60 Å", "Voronoi_volume_A3": 13.6}, "guest_to_neighbours_A": {"Al": [2.34, 2.85, 2.85, 2.85], "Rh": [2.51, 2.57, 2.57, 2.57, 2.76, 2.76, 2.77]}, "guest_Voronoi_volume_A3": 13.8, "largest_move_of_the_host_A": 0.07, "segregation_energy_eV": -0.12}}, {"form": "in place of Al, 2.7 Å from the plane (the tightest site)", "such_places_per_nm2": 13.02, "r²SCAN": {"site_without_the_guest": {"neighbours": "8 Rh at a mean 2.61 Å and 6 Al at a mean 2.93 Å", "Voronoi_volume_A3": 13.3}, "guest_to_neighbours_A": {"Rh": [2.58, 2.58, 2.58, 2.64, 2.64, 2.64, 2.68, 2.74], "Al": [2.82, 2.82, 2.82, 3.0, 3.0, 3.0]}, "guest_Voronoi_volume_A3": 13.6, "largest_move_of_the_host_A": 0.04, "segregation_energy_eV": 0.11}}], "lowest_form": {"segregation_energy_eV": {"r²SCAN": -0.12, "PBEsol": -0.14, "RPBE": -0.12}, "agreement": "The methods agree on the sign. In r²SCAN, PBEsol and RPBE the boundary binds the guest. They span 0.02 eV, or 14% of the largest."}, "cohesion": {"method": "The cell is parted at a weak cut, though not the weakest, by 13 Å of vacuum, with a dipole correction, and relaxed. The change in the work of separation is the guest's energy on the faces less that in its lowest form at the boundary (Rice and Wang's measure), so a positive one strengthens it and a negative one embrittles it. This is ideal brittle parting, with no plasticity, and it matters only as far as the guest gathers there. r²SCAN relaxed 3 of the potential's forms on the faces.", "lab_check": "Too few measurements could be compared to pass or fail our changes to cohesion in conducting compounds. r²SCAN had the right sign for 0 of 2 guests that mechanical tests find to strengthen NiAl's boundaries, or for 2 of 2 with the guest left where the cut finds it. No other compound was checked.", "doubts": ["Some of these results are doubtful; see the notes after them."], "with_the_guest_in_its_lowest_form_on_or_just_under_either_face": {"form": "in place of Al, in the outermost plane of a face that ends in Al", "r²SCAN": {"site_without_the_guest": {"neighbours": "4 Rh at a mean 2.57 Å and 3 Al at a mean 2.86 Å"}, "guest_to_neighbours_A": {"Rh": [2.61, 2.62, 2.62, 2.62], "Al": [2.88, 2.88, 2.88]}, "largest_move_of_the_host_A": 0.03, "guest_Bader_charge_e": 0.3, "change_in_work_function_eV": -0.08, "segregation_energy_eV": -0.01}, "change_in_work_of_separation_eV_per_guest": {"r²SCAN": 0.12, "PBEsol": 0.13, "RPBE": -0.12}, "at_this_coverage": {"r²SCAN": {"J_m2": 0.03, "percent_of_the_clean_work": 1.0}}, "agreement": "The methods disagree on the sign. In RPBE it lowers the work of this parting, which may not be the easiest. In r²SCAN and PBEsol it raises the work of this parting, which may not be the easiest. They span 0.25 eV, or 192% of the largest."}, "with_the_guest_left_where_that_cut_finds_it": "the same form", "notes_on_the_results": {"doubts": ["So its faces are metastable, and the value of a guest that disturbs them is unsure by up to about 0.3 eV."]}}, "structure": {"about": "The lowest form at the boundary, relaxed in r²SCAN, in Å, from the guest outwards. The boundary is normal to z.", "cell": [[8.425, 0.0, 0.0], [4.212, 7.296, 0.0], [0.0, 0.0, 24.867]], "atoms": "Zn 0.00 0.00 0.00; Al 0.00 0.00 2.34; Rh 0.00 0.00 -2.51; Rh -2.12 1.23 -0.76; Rh 0.00 -2.45 -0.76; Rh 2.12 1.23 -0.76; Rh 2.16 -1.24 1.20; Rh -2.16 -1.24 1.20; Rh 0.00 2.49 1.20; Al -2.09 -1.21 -1.52; Al 0.00 2.41 -1.52; Al 2.09 -1.21 -1.52; Rh 2.10 1.21 3.10; Rh -2.10 1.21 3.10; Rh 0.00 -2.43 3.10; Al 0.00 -2.43 -3.29; Al -2.10 1.22 -3.29; Al 2.11 1.22 -3.29; Al -2.11 -3.65 -0.04; Al -4.21 0.00 -0.04; Al 2.10 -1.21 3.88; Al 0.00 2.43 3.88; Al -2.10 -1.21 3.88; Rh 0.00 0.00 4.83; Rh -2.11 -1.22 -4.18; Rh 2.11 -1.22 -4.18; Rh 0.00 2.44 -4.18; Al -4.21 0.00 2.40; Al -2.11 -3.65 2.40; Rh -2.11 -3.64 -2.50; Rh -4.21 0.00 -2.50; Rh -4.21 -2.43 -0.76; Rh 4.21 2.44 1.19; Al 0.00 0.00 -5.03; Al 4.21 2.43 -1.53; Rh -4.21 -2.43 3.12; Al -4.21 -2.43 -3.30; Al 0.00 -2.43 5.65; Al 2.10 1.22 5.65; Al -2.11 1.22 5.65; Al 4.21 2.43 3.88; Rh 0.00 -2.43 -5.89; Rh -2.11 1.22 -5.89; Rh 2.11 1.22 -5.89; Rh 4.21 2.43 -4.18; Rh 4.21 0.00 4.85; Rh 2.11 -3.65 4.85; Rh -2.11 -3.65 4.85; Al -2.11 -3.64 -5.04; Al 2.11 -3.64 -5.04; Al 4.21 0.00 -5.04; Rh -2.10 -1.21 6.53; Rh 2.10 -1.21 6.53; Rh 0.00 2.43 6.53; Al -2.10 -1.21 -6.77; Al 2.11 -1.21 -6.77; Al 0.00 2.44 -6.77; Al -6.32 -3.65 -0.04; Al 0.00 0.00 7.38; Al -4.21 -2.43 5.65; Rh 0.00 0.01 -7.58; Rh -4.21 -2.43 -5.90; Al -6.32 -3.65 2.40; Rh -6.31 -3.64 -2.50; Rh 4.21 2.43 6.53; Al 4.21 2.44 -6.77; Al -2.11 -3.65 7.39; Al 2.11 -3.65 7.39; Al 4.21 0.00 7.39; Rh 0.00 -2.43 8.25; Rh -2.11 1.22 8.25; Rh 2.11 1.22 8.25; Rh -2.10 -3.64 -7.58; Rh 2.11 -3.64 -7.58; Rh 4.21 0.01 -7.58; Al 0.00 -2.43 -8.54; Al -2.10 1.22 -8.54; Al 2.11 1.22 -8.54; Al -2.10 -1.21 9.13; Al 2.11 -1.21 9.13; Al 0.00 2.44 9.13; Rh -4.21 -2.43 8.25; Rh -2.10 -1.21 -9.32; Rh 2.11 -1.21 -9.32; Rh 0.00 2.44 -9.32; Al -4.21 -2.43 -8.54; Rh 0.00 0.00 9.93; Al 0.00 0.01 -10.03; Al 4.21 2.44 9.13; Rh 4.21 2.44 -9.32; Rh -2.11 -3.64 9.93; Rh 2.11 -3.64 9.93; Rh 4.21 0.00 9.93; Al -2.10 -3.64 -10.03; Al 2.11 -3.64 -10.03; Al 4.21 0.01 -10.03; Al 0.00 -2.43 10.90; Al -2.10 1.22 10.90; Al 2.11 1.22 10.90; Rh 0.00 -2.43 -11.26; Rh -2.10 1.22 -11.26; Rh 2.11 1.22 -11.26; Rh -2.10 -1.21 11.68; Rh 2.11 -1.21 11.68; Rh 0.00 2.44 11.68; Al -4.21 -2.43 10.90; Rh -4.21 -2.43 -11.26; Al 0.00 0.01 12.39; Rh 4.21 2.44 11.68; Al -2.10 -3.64 12.39; Al 2.11 -3.64 12.39; Al 4.21 0.01 12.39"}, "run_times": ["relaxations with the learned potential PET-MAD, which propose the guest's sites, 3 runs (112 to 128 atoms): 47 to 68 s each on 16 vCPUs (AMD EPYC, Intel Xeon).", "r²SCAN relaxation, 11 runs (112 to 128 atoms): 104 to 440 s each on 8 vCPUs (AMD EPYC, Intel Xeon).", "r²SCAN single point, with a search for lower electronic states, in the DFT code (128 atoms): 32 s on one H100.", "r²SCAN single point, with a search for lower electronic states, in the DFT code, 2 runs (112 to 128 atoms): 417 to 896 s each on 16 vCPUs (Intel Xeon).", "PBEsol stresses of the perfect crystal, for its lattice, in the DFT code (2 atoms): 10 s on 16 vCPUs (AMD EPYC).", "PBEsol single point, with a search for lower electronic states, in the DFT code (128 atoms): 81 s on 16 vCPUs (Intel Xeon).", "PBEsol single point, with a search for lower electronic states, in the DFT code (128 atoms): 21 s on one H100.", "RPBE stresses of the perfect crystal, for its lattice, in the DFT code (2 atoms): 8 s on 16 vCPUs (AMD EPYC).", "RPBE single point, with a search for lower electronic states, in the DFT code (128 atoms): 94 s on 16 vCPUs (AMD EPYC).", "RPBE single point, with a search for lower electronic states, in the DFT code (128 atoms): 17 s on one H200.", "r²SCAN single point, with a search for lower electronic states, in the DFT code, 3 runs (112 atoms): 590 to 792 s each on 8 vCPUs (AMD EPYC 9755, Intel Xeon).", "PBEsol single point, with a search for lower electronic states, in the DFT code, 4 runs (112 atoms): 246 to 548 s each on 8 vCPUs (AMD EPYC, Intel Xeon).", "RPBE single point, with a search for lower electronic states, in the DFT code, 4 runs (112 atoms): 307 to 2,033 s each on 8 vCPUs (AMD EPYC, Intel Xeon).", "r²SCAN single point, with a search for lower electronic states, in the DFT code (112 atoms): 47 s on one H200."]}